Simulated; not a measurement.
{"title": "The resistivity that dilute O adds to Al2Ti", "method": "Plane-wave PAW DFT in our DFT code, at 570 eV with a Fermi–Dirac smearing of 0.1 eV. In a small cell of 72 sites, r²SCAN relaxed each defect from one or more shaken starts with no symmetry, and the lowest end was searched for lower electronic and magnetic states in each functional but LAK, which is run without spin, and only where r²SCAN finds no moment. A moment that gains under 0.01 eV is dropped. That form, and up to two within 0.2 eV of it, were then relaxed with their symmetry held in a large cell of 216 sites at the crystal's own lattice, which chose between them. The resistivity is that of a lone defect in the infinite metal, to all orders in the large cell's self-consistent potential (on 3×3×3 k-points), and is averaged over its equivalent sites and orientations. One at.% is one defect for each 100 of the crystal's atoms. At the Ti site, a separate search in that small cell began with the guest in holes beside the empty site, or in the place of an unlike neighbour that had moved onto it. A few of its lowest new ends were further starts, and were ranked in the large cell too. One is taken if it's lower by about 0.02 eV or more. PBEsol, RPBE and LAK take the same structure, scaled to their own volume of the crystal. It's the cold, dilute limit, with no phonons, clusters or Kondo effect, and with no spin–orbit coupling unless that is named.", "our tests": "In our r²SCAN tests on about ten symmetric defects in six good metals, a denser mesh or a smearing of 0.04 eV changed the resistivity by at most 2%, and a cell of half the size by at most 4% (or 5% for one very weak scatterer). On 28 impurities' places, about twice as many fresh starts of the same kinds found nothing lower by more than about 0.01 eV, but other kinds of start often did. The functionals' spread is no bound on the error. Every guest between the sites also had a separate search, which began with it in a host atom's place. That found a lower form for about one in twelve, all in compounds, and their records give that form or tell of it. About half of all the guests between the sites also had a wider search in VASP, which led to a form lower than ours for about 4% of them, so some of the rest probably have one too. Where H, B, C, N, O, F, P, S, Cl or Ar stands for a host atom, it was also searched from farther off that site. That found a lower form or pair at about one site in five, as their records say. Other guests had that search only in a few roomy hosts. About 600 of the searched sites also had a wider search in VASP, which led to a still lower form or pair at about 4% of them, so some of the rest probably have one too.", "lab check": "This method passed its lab check on elemental metals. The main method differed from the measured residual resistivities of 67 solutes and vacancies, in 12 elemental metals, by 30% on average, where our limit for passing is 35%. The 6 vacancies were off by a factor of 1.6 on average (5 too high), and the 12 solutes in cobalt by a factor of 1.6 on average (11 too low). The worst was a magnetic solute, too low by a factor of 4.9 in r²SCAN, but within a quarter in three other functionals. The main method differed from 6 less certain values, among them Ru's only two, by a factor of 2.3 on average. We found no measurement for Rh, Ir or a compound.", "host": {"formula": "Al2Ti", "structure": "space group Cmmm", "space group": "Cmmm (65)", "a, b and c in r²SCAN, Å": [3.916, 12.078, 3.99]}, "defects": [{"defect": "O between the sites", "the added resistivity in the dilute limit, in µΩ·cm per at.%, as a mean over directions": {"r²SCAN": 18.4, "PBEsol": 18.5, "RPBE": 18.8, "LAK": 18.3}, "the methods' range, as % of their mean": 3, "that resistivity along each axis, in r²SCAN": {"a": 16.8, "b": 18.4, "c": 20.1}, "that resistivity from the small cell, in r²SCAN": {"relaxed": 18.6}, "the relaxed defect, in r²SCAN": {"nearest atoms' distances from it, Å (and those of their sites in the perfect crystal)": ["1 Al at 1.80 (1.51)", "1 Al at 2.00 (2.02)", "2 Ti at 2.09 (2.02)", "1 Ti at 2.19 (2.24)"], "largest move of a host atom, Å": 0.29, "swelling of the crystal at a fixed number of sites, Å³, from the stress": 6.8, "Bader charge, e": -1.74, "host atoms' median Bader charges, e": {"Ti": 0.85}}, "search": {"starts": 7, "of which ended in this form": 2, "next lowest ends, in r²SCAN": [{"eV higher, in the large cell": 0.15, "nearest atoms": {"Al": 3, "Ti": 2}, "shortest distance, Å": 1.81}, {"eV higher, in the large cell": 0.16, "nearest atoms": {"Al": 2, "Ti": 2}, "shortest distance, Å": 1.78}, {"eV higher, in the small cell": 0.33, "nearest atoms": {"Al": 3, "Ti": 1}, "shortest distance, Å": 1.8}]}}, {"defect": "O bound to a vacancy on the Ti site", "the added resistivity in the dilute limit, in µΩ·cm per at.%, as a mean over directions": {"r²SCAN": 57.1, "PBEsol": 57.6, "RPBE": 58.8, "LAK": 57.3}, "the methods' range, as % of their mean": 3, "that resistivity along each axis, in r²SCAN": {"a": 41.8, "b": 57.8, "c": 71.7}, "that resistivity from the small cell, in r²SCAN": {"relaxed": 56.2, "with the host's atoms left on their sites": 56.6}, "the relaxed defect, in r²SCAN": {"nearest atoms' distances from it, Å (and those of their sites in the perfect crystal)": ["1 Al at 1.94 (1.96)", "2 Al at 1.99 (2.00)", "1 Ti at 2.16 (2.05)", "1 Ti at 2.21 (2.19)"], "largest move of a host atom, Å": 0.11, "distance from the site's middle, Å": 1.87, "swelling of the crystal at a fixed number of sites, Å³, from the stress": -1.6, "Bader charge, e": -1.82, "host atoms' median Bader charges, e": {"Ti": 0.85}}, "search": {"starts": 12, "of which ended in this form": 1, "next lowest ends, in r²SCAN": [{"eV higher, in the large cell": 0.06, "nearest atoms": {"Al": 3, "Ti": 2}, "shortest distance, Å": 1.99}, {"eV higher, in the large cell": 0.24, "nearest atoms": {"Al": 3, "Ti": 1}, "shortest distance, Å": 1.8}, {"eV higher, in the small cell": 0.4, "nearest atoms": {"Al": 2, "Ti": 1}, "shortest distance, Å": 1.8}]}}, {"defect": "O bound to a vacancy on the Al site 2b", "the added resistivity in the dilute limit, in µΩ·cm per at.%, as a mean over directions": {"r²SCAN": 31.7, "PBEsol": 32.7, "RPBE": 33.2, "LAK": 32.4}, "the methods' range, as % of their mean": 5, "that resistivity along each axis, in r²SCAN": {"a": 21.1, "b": 29.4, "c": 44.6}, "that resistivity from the small cell, in r²SCAN": {"relaxed": 32.1, "with the host's atoms left on their sites": 28.9}, "the relaxed defect, in r²SCAN": {"nearest atoms' distances from it, Å (and those of their sites in the perfect crystal)": ["2 Al at 1.97 (2.00)", "2 Ti at 2.05 (1.96)", "1 Ti at 2.17 (2.11)"], "largest move of a host atom, Å": 0.09, "distance from the site's middle, Å": 2.04, "swelling of the crystal at a fixed number of sites, Å³, from the stress": -0.9, "Bader charge, e": -1.68, "host atoms' median Bader charges, e": {"Ti": 0.85}}, "search": {"starts": 10, "of which ended in this form": 1, "next lowest ends, in r²SCAN": [{"eV higher, in the small cell": 0.36, "nearest atoms": {"Al": 3, "Ti": 2}, "shortest distance, Å": 1.95}, {"eV higher, in the small cell": 0.71, "nearest atoms": {"Al": 2, "Ti": 1}, "shortest distance, Å": 1.81}, {"eV higher, in the small cell": 0.72, "nearest atoms": {"Al": 1, "Ti": 2}, "shortest distance, Å": 1.81}]}}, {"defect": "O bound to a vacancy on the Al site 2d", "the added resistivity in the dilute limit, in µΩ·cm per at.%, as a mean over directions": {"r²SCAN": 37.1, "PBEsol": 37.4, "RPBE": 38.3, "LAK": 37.4}, "the methods' range, as % of their mean": 3, "that resistivity along each axis, in r²SCAN": {"a": 17.9, "b": 33.5, "c": 60.0}, "that resistivity from the small cell, in r²SCAN": {"relaxed": 38.4, "with the host's atoms left on their sites": 36.1}, "the relaxed defect, in r²SCAN": {"nearest atoms' distances from it, Å (and those of their sites in the perfect crystal)": ["2 Al at 1.97 (2.02)", "2 Ti at 2.02 (2.02)"], "largest move of a host atom, Å": 0.13, "distance from the site's middle, Å": 1.57, "swelling of the crystal at a fixed number of sites, Å³, from the stress": -0.7, "Bader charge, e": -1.65, "host atoms' median Bader charges, e": {"Ti": 0.85}}, "search": {"starts": 6, "of which ended in this form": 2, "next lowest ends, in r²SCAN": [{"eV higher, in the small cell": 0.63, "nearest atoms": {"Al": 2, "Ti": 1}, "shortest distance, Å": 1.81}, {"eV higher, in the small cell": 1.4, "nearest atoms": {"Ti": 3, "Al": 2}, "shortest distance, Å": 1.92}, {"eV higher, in the small cell": 2.02, "nearest atoms": {"Al": 1, "Ti": 3}, "shortest distance, Å": 1.75}]}}, {"defect": "O bound to a vacancy on the Al site 4j", "the added resistivity in the dilute limit, in µΩ·cm per at.%, as a mean over directions": {"r²SCAN": 38.8, "PBEsol": 38.8, "RPBE": 40.3, "LAK": 39.2}, "the methods' range, as % of their mean": 4, "that resistivity along each axis, in r²SCAN": {"a": 29.5, "b": 36.0, "c": 51.0}, "that resistivity from the small cell, in r²SCAN": {"relaxed": 38.3, "with the host's atoms left on their sites": 41.7}, "the relaxed defect, in r²SCAN": {"nearest atoms' distances from it, Å (and those of their sites in the perfect crystal)": ["1 Al at 1.93 (1.83)", "1 Al at 1.96 (1.99)", "2 Ti at 2.06 (1.97)", "1 Ti at 2.14 (2.17)"], "largest move of a host atom, Å": 0.11, "distance from the site's middle, Å": 2.17, "swelling of the crystal at a fixed number of sites, Å³, from the stress": 0.2, "Bader charge, e": -1.71, "host atoms' median Bader charges, e": {"Ti": 0.85}}, "search": {"starts": 6, "of which ended in this form": 2, "next lowest ends, in r²SCAN": [{"eV higher, in the small cell": 0.75, "nearest atoms": {"Al": 1, "Ti": 2}, "shortest distance, Å": 1.83}, {"eV higher, in the small cell": 0.85, "nearest atoms": {"Al": 2, "Ti": 4}, "shortest distance, Å": 1.95}, {"eV higher, in the small cell": 0.93, "nearest atoms": {"Al": 2, "Ti": 4}, "shortest distance, Å": 1.93}]}}], "where it sits": {"about": "Each place's energy over the lowest one's, in eV, with any host atom that it replaces returned to the crystal. Vibrations are left out, and this doesn't say how much dissolves. The energies depend on the host's chemical potentials, and are given at the two outer bounds, where one of its own point defects costs nothing. A compound that forms a second phase first can stop an eV or more short of either. A functional is left out if those defects lack it, or if in it they would form by themselves. A place that is lowest at both bounds is lowest at any composition, and otherwise these don't settle it.", "at the bound that is rich in Al": {"between the sites": {"r²SCAN": 0.0, "PBEsol": 0.0, "RPBE": 0.0}, "bound to a vacancy on the Ti site": {"r²SCAN": 0.04, "PBEsol": 0.15, "RPBE": 0.01}, "bound to a vacancy on the Al site 2b": {"r²SCAN": 1.28, "PBEsol": 1.29, "RPBE": 1.16}, "bound to a vacancy on the Al site 2d": {"r²SCAN": 1.28, "PBEsol": 1.35, "RPBE": 1.15}, "bound to a vacancy on the Al site 4j": {"r²SCAN": 1.39, "PBEsol": 1.4, "RPBE": 1.24}}, "at the bound that is rich in Ti": {"between the sites": {"r²SCAN": 0.0, "PBEsol": 0.0, "RPBE": 0.0}, "bound to a vacancy on the Ti site": {"r²SCAN": 1.58, "PBEsol": 1.61, "RPBE": 1.41}, "bound to a vacancy on the Al site 2b": {"r²SCAN": 0.51, "PBEsol": 0.55, "RPBE": 0.46}, "bound to a vacancy on the Al site 2d": {"r²SCAN": 0.51, "PBEsol": 0.62, "RPBE": 0.45}, "bound to a vacancy on the Al site 4j": {"r²SCAN": 0.62, "PBEsol": 0.67, "RPBE": 0.54}}, "halfway between those": {"between the sites": {"r²SCAN": 0.0, "PBEsol": 0.0, "RPBE": 0.0}, "bound to a vacancy on the Ti site": {"r²SCAN": 0.81, "PBEsol": 0.88, "RPBE": 0.71}, "bound to a vacancy on the Al site 2b": {"r²SCAN": 0.9, "PBEsol": 0.92, "RPBE": 0.81}, "bound to a vacancy on the Al site 2d": {"r²SCAN": 0.9, "PBEsol": 0.98, "RPBE": 0.8}, "bound to a vacancy on the Al site 4j": {"r²SCAN": 1.0, "PBEsol": 1.04, "RPBE": 0.89}}}, "series": ["The resistivity of O between the sites in conductors for wiring", "The resistivity of foreign atoms between the sites of Al2Ti", "The resistivity of O in place of an atom in conductors for wiring", "The resistivity of foreign atoms on the Ti site of Al2Ti", "The resistivity of foreign atoms on the Al site 2b of Al2Ti", "The resistivity of foreign atoms on the Al site 2d of Al2Ti", "The resistivity of foreign atoms on the Al site 4j of Al2Ti"], "structures, in r²SCAN": {"crystal": {"primitive vectors, Å": [[3.9157, 0.0, 0.0], [0.0, 0.0, 3.9897], [1.9578, -6.0389, 0.0]], "atoms, Å": ["Ti 1.9578 -4.1496 0", "Ti 3.9157 -1.8893 0", "Al 1.9578 0 0", "Al 0 0 1.9949", "Al 1.9578 -2.084 1.9949", "Al 3.9157 -3.9549 1.9949"], "supercell, in primitive vectors": [[-3, 3, 0], [3, 3, 0], [-2, 0, -2]]}, "O between the sites": {"place in the crystal, Å": [1.958, -1.959, 0.488], "nearest atoms, from there": ["O 0 0 0", "Al 0 -0.139 1.798", "Al 0 1.925 -0.545", "Ti 2.028 0.074 -0.496", "Ti -2.028 0.074 -0.496", "Ti 0 -2.138 -0.491", "Al 0 -0.115 -2.653", "Al 2 1.981 1.543", "Al -2 1.981 1.543", "Al 2 -2.026 1.563", "Al -2 -2.026 1.563", "Al 1.95 1.929 -2.496", "Al -1.95 1.929 -2.496", "Al 1.95 -1.975 -2.484", "Al -1.95 -1.975 -2.484", "Al 0 1.99 3.512", "Ti -2 0.086 3.523", "Ti 2 0.086 3.523", "Ti 0 -2.222 3.498", "Al 3.931 -0.121 1.521", "Al -3.931 -0.121 1.521", "Al 0 4.023 1.527", "Ti -1.947 3.815 -0.485", "Ti 1.947 3.815 -0.485", "Al 0 -4.076 1.5", "Al 3.937 1.972 -0.493", "Al -3.937 1.972 -0.493"]}, "O bound to a vacancy on the Ti site": {"place of the site that lost its atom, Å": [1.958, -4.15, 0.0], "nearest atoms, from there": ["O -1.871 0.072 0", "Al 1.911 -1.814 0", "Al -1.89 -1.865 0", "Al 0.02 -1.883 -1.986", "Al 0.02 -1.883 1.986", "Al -1.901 0.178 -1.988", "Al -1.901 0.178 1.988", "Al 1.947 0.189 1.971", "Al 1.947 0.189 -1.971", "Al 0.032 2.104 1.994", "Al 0.032 2.104 -1.994", "Ti 1.993 2.269 0", "Ti -1.99 2.279 0", "Ti 0.012 -3.766 0", "Ti 3.933 0.006 0", "Ti -0.002 -0.002 3.974", "Ti -0.002 -0.002 -3.974", "Ti -4.025 -0.005 0", "Al 0.004 4.121 0", "Al 3.907 -1.877 1.989", "Al 3.907 -1.877 -1.989", "Al -3.918 -1.895 -1.985", "Al -3.918 -1.895 1.985", "Al -1.948 -1.902 -3.975", "Al -1.948 -1.902 3.975", "Al 1.956 -1.884 3.982", "Al 1.956 -1.884 -3.982"]}, "O bound to a vacancy on the Al site 2b": {"place in the crystal, Å": [1.958, 0.0, 0.0], "nearest atoms, from there": ["O 0 -2.039 0", "Al 1.944 0.028 -1.952", "Al 1.944 0.028 1.952", "Al -1.944 0.028 1.952", "Al -1.944 0.028 -1.952", "Ti -1.981 1.916 0", "Ti 1.981 1.916 0", "Ti 2.046 -1.911 0", "Ti -2.046 -1.911 0", "Al 0 -2.024 1.972", "Al 0 -2.024 -1.972", "Al 0 2.066 -1.966", "Al 0 2.066 1.966", "Al 3.925 0.022 0", "Al -3.925 0.022 0", "Al 0 0.03 3.969", "Al 0 0.03 -3.969", "Ti 0 4.13 0", "Ti 0 -4.213 0", "Ti -1.941 -1.874 3.936", "Ti 1.941 -1.874 3.936", "Ti 1.941 -1.874 -3.936", "Ti -1.941 -1.874 -3.936", "Ti -1.957 1.898 -3.982", "Ti 1.957 1.898 -3.982", "Ti 1.957 1.898 3.982", "Ti -1.957 1.898 3.982"]}, "O bound to a vacancy on the Al site 2d": {"place in the crystal, Å": [0.0, 0.0, 1.995], "nearest atoms, from there": ["O 0 1.572 0", "Ti 0 1.915 -1.989", "Ti 0 1.915 1.989", "Al -1.942 -0.044 1.998", "Al 1.942 -0.044 -1.998", "Al 1.942 -0.044 1.998", "Al -1.942 -0.044 -1.998", "Ti 0 -1.951 2.009", "Ti 0 -1.951 -2.009", "Al 1.918 -2.053 0", "Al -1.918 -2.053 0", "Al 1.896 2.115 0", "Al -1.896 2.115 0", "Al 3.881 -0.016 0", "Al -3.881 -0.016 0", "Al 0 -3.945 0", "Al 0 -0.012 3.967", "Al 0 -0.012 -3.967", "Al 0 4.086 0", "Ti 3.868 1.877 -1.969", "Ti 3.868 1.877 1.969", "Ti -3.868 1.877 -1.969", "Ti -3.868 1.877 1.969", "Ti 3.913 -1.903 -1.992", "Ti 3.913 -1.903 1.992", "Ti -3.913 -1.903 -1.992", "Ti -3.913 -1.903 1.992"]}, "O bound to a vacancy on the Al site 4j": {"place in the crystal, Å": [1.958, -2.084, 1.995], "nearest atoms, from there": ["O 0 0.101 -2.165", "Al 1.944 -1.843 0.009", "Al -1.944 -1.843 0.009", "Al 0 2.047 -1.93", "Ti -1.982 0.178 1.989", "Ti 1.982 0.178 1.989", "Al 0 2.039 1.944", "Ti 0 -2.035 -1.981", "Ti 0 -2.047 1.988", "Al 1.973 2.064 0.011", "Al -1.973 2.064 0.011", "Ti 2.053 0.202 -2.011", "Ti -2.053 0.202 -2.011", "Al 3.923 0.006 0.003", "Al -3.923 0.006 0.003", "Al 0 -3.935 -0.006", "Al 0 0.007 3.957", "Al 0 0.013 -4.094", "Al 0 4.161 0.017", "Al -1.96 -1.868 3.985", "Al 1.96 -1.868 3.985", "Ti -1.946 3.947 -1.989", "Ti 1.946 3.947 -1.989", "Al 1.956 -3.945 1.988", "Al -1.956 -3.945 1.988", "Al -1.955 -3.947 -1.988", "Al 1.955 -3.947 -1.988"]}}, "run_times": ["r²SCAN relaxation of the perfect crystal in our DFT code (6 atoms): 32 s on 8 vCPUs (AMD EPYC).", "r²SCAN relaxations from several starts, without symmetry, in our DFT code, 6 runs (72 to 73 atoms): 316 to 5,099 s each on 16 vCPUs (AMD EPYC, Intel Xeon 6975P-C, Intel Xeon Platinum 8488C).", "r²SCAN relaxation in our DFT code, 9 runs (216 to 217 atoms): 218 to 909 s each on 16 vCPUs (AMD EPYC, Intel Xeon, Intel Xeon 6975P-C, Intel Xeon Platinum 8488C).", "r²SCAN search for lower electronic states in our DFT code, 5 runs (72 to 73 atoms): 290 to 611 s each on 16 vCPUs (AMD EPYC, Intel Xeon, Intel Xeon 6975P-C).", "PBEsol stresses of the perfect crystal, for its volume, in our DFT code (6 atoms): 42 s on 8 vCPUs (AMD EPYC).", "PBEsol search for lower electronic states in our DFT code, 5 runs (72 to 73 atoms): 95 to 187 s each on 16 vCPUs (AMD EPYC, Intel Xeon, Intel Xeon 6975P-C).", "RPBE stresses of the perfect crystal, for its volume, in our DFT code (6 atoms): 44 s on 8 vCPUs (AMD EPYC).", "RPBE search for lower electronic states in our DFT code, 5 runs (72 to 73 atoms): 180 to 347 s each on 16 vCPUs (AMD EPYC 9755, Intel Xeon, Intel Xeon 6975P-C).", "r²SCAN residual resistivity in our DFT code, 14 runs (72 to 217 atoms): 75 to 973 s each on 16 vCPUs (AMD EPYC, AMD EPYC 9755, Intel Xeon, Intel Xeon 6975P-C).", "PBEsol residual resistivity in our DFT code, 5 runs (216 to 217 atoms): 503 to 997 s each on 16 vCPUs (AMD EPYC, Intel Xeon, Intel Xeon 6975P-C, Intel Xeon Platinum 8488C).", "RPBE residual resistivity in our DFT code, 5 runs (216 to 217 atoms): 272 to 1,666 s each on 16 vCPUs (AMD EPYC, Intel Xeon).", "LAK stresses of the perfect crystal, for its volume, in our DFT code (6 atoms): 41 s on 8 vCPUs (AMD EPYC).", "LAK residual resistivity in our DFT code, in which at least one calculation stopped for want of memory, 3 runs: 272 to 520 s each on 16 vCPUs (AMD EPYC, Intel Xeon, Intel Xeon 6975P-C).", "LAK residual resistivity in our DFT code, 3 runs (216 to 217 atoms): 30 to 41 s each on one H100.", "r²SCAN single point on the perfect supercell in our DFT code, 2 runs (72 to 216 atoms): 17 to 56 s each on 16 vCPUs (AMD EPYC).", "PBEsol single point on the perfect supercell in our DFT code (216 atoms): 39 s on 16 vCPUs (AMD EPYC).", "RPBE single point on the perfect supercell in our DFT code (216 atoms): 32 s on 16 vCPUs (AMD EPYC).", "r²SCAN stresses of the perfect crystal, for its volume, in our DFT code (6 atoms): 106 s on 8 vCPUs (AMD EPYC).", "LAK residual resistivity in our DFT code, 2 runs (216 atoms): 855 to 972 s each on 16 vCPUs (Intel Xeon)."]}